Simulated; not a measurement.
{"formula": "Li6NBr3", "space_group": "Ibca", "property": "point defect", "of": {"defect": "N vacancy", "site": ["N", "8b", 0.25, 0.25, 0.25]}, "method": {"name": "DD-RSH-CAM supercell at one k-point, with the atoms held where r²SCAN left them after a search in PBEsol, and corrected for its size", "program": "VASP 6.6.1, with our DFT code for the band gap and the permittivities, and pydefect 0.10.1 for the correction", "known_error": "Seven anion vacancies' levels were 0.2 eV from measured ones on average."}, "notes": ["Only the nearest neighbours are listed, so longer bonds may be left out.", "The remaining notes are on the crystal's structure and ground state.", "The gap in r²SCAN is typically 20 to 30% too narrow, by our tests."], "caution": "Some of these results are doubtful; see the notes after them.", "structure": {"cell": {"a": 11.409, "b": 11.508, "c": 22.569}, "sites": [["Li", "16f", 0.0649, 0.1058, 0.0578], ["Li", "16f", 0.1066, 0.1114, 0.4646], ["Li", "16f", 0.1123, 0.0667, 0.9465], ["Li", "16f", 0.1358, 0.142, 0.2191], ["Li", "16f", 0.1462, 0.1792, 0.8067], ["Li", "16f", 0.1839, 0.1442, 0.6934], ["N", "8a", 0, 0, 0], ["N", "8b", 0.25, 0.25, 0.25], ["Br", "8c", 0.4713, 0, 0.25], ["Br", "8d", 0.25, 0.2306, 0], ["Br", "8e", 0, 0.25, 0.1368], ["Br", "8e", 0, 0.25, 0.3857], ["Br", "16f", 0.231, 0.0102, 0.127]], "relaxed_in": "r²SCAN", "starting_structure": "a calculated one from the Materials Project"}, "values": {"host_band_gap_eV": 4.94, "stable_charges": null, "transition_levels": [{"charges": "+3/+1", "above_valence_band_eV": 2.03, "below_conduction_band_eV": 2.91}, {"charges": "+1/0", "above_valence_band_eV": null, "below_conduction_band_eV": null}]}, "ground_state": {"method": "r²SCAN", "program": "our DFT code", "energy_above_hull_meV_per_atom": 8, "magnetic_order": "none"}, "notes_on_the_results": {"notes": ["Charges from +3 to +1 were calculated, in a supercell of 80 atoms whose images lie 11.4 Å apart. There, at one mean-value k-point, away from Γ, VASP relaxed eight defect structures with PBEsol, and then, with r²SCAN, the best at each charge that the defect held. A relaxation stops, often at its first step in the second functional, once it is predicted to gain under 4 meV more in the first or 8 meV in the second, and that gain is counted. One that runs out of steps may have up to 50 meV left. The size correction (after Kumagai and Oba) uses a static permittivity of 8.0 to 8.2 by axis. Of two sites it is on the one that is lowest at a charge of +3, by 0.05 eV in PBEsol. Its other charges were started only there, and on another site its levels may differ.", "VASP then ran DD-RSH-CAM on three of the defect's structures and on the perfect cell, with the atoms held. Those are the states that were stable in r²SCAN or might become so, and the hybrid hasn't tested any other charge. The valence-band top is the perfect cell's highest level, moved by r²SCAN's step from its k-point to the true top, and the gap of 4.9 eV is DD-RSH-CAM's by our DFT code. DD-RSH-CAM's share of exact exchange falls from 100% at short range to 31% at long range, which is the inverse of the crystal's electronic permittivity, and is half way between at 0.4 Å.", "The study in r²SCAN has these doubts. With the Fermi level at the valence-band top, Br on N's site and a distant vacancy of Br together cost 1.4 eV less, so there this vacancy may turn into such a pair. No charge more negative than +1 was calculated. The defect may rearrange again to take more carriers, so which of those are stable isn't known. The hybrid ran only on its structures, so a level beside a charge of 0 isn't settled here either.", "As the Fermi level rises through the gap, the defect's charge seems to go from +3 to +1, then 0. (+3/+1) lies 2.03 eV above the valence-band top and 2.91 eV below the conduction-band bottom. It takes more than one electron at once, but there the charge +2 lies 0.04 eV higher, so near that a negative U isn't shown. (+1/0) is shallow: no supercell had that charge, and a hydrogen-like model with a calculated band mass of 0.4 free-electron masses binds it by roughly 0.082 eV. No negative state was found to be stable in the gap.", "Counting from the valence-band top, the study from r²SCAN's energies, in HSE06's gap of 3.5 eV, has (+3/+1) at 1.07 eV; (+1/0) shallow, about 0.082 eV from the conduction-band bottom by a hydrogen-like model. That puts (+3/+1) 2.42 eV below HSE06's conduction-band bottom. Not all of that study's levels are settled.", "At a charge of +3, one Li atom nearby moves 2.3 Å away from the site, and then has 4 Br at 2.44 to 2.89 Å and 1 Li at 2.80 Å, while 3 other Li atoms move 1.6 to 2.3 Å away from the site. At a charge of +1, its 6 nearest Li (at first 1.92 Å away) move about 0.3 Å outwards.", "No run was made at a charge of 0, so a deeper state there isn't ruled out. No run was made at a negative charge, since the search stops where PBEsol shows no level of the defect's own for more electrons, so such a state isn't ruled out. No search was made for a distortion that traps its electron on the host's atoms, and one so light is taken to stay free."]}, "run_times": {"this_property": ["Our DFT code, r²SCAN DFPT permittivity and Born charges with their ground state (80 atoms, 16 k-points, further k-points of its own for the field's response): 81 s on 16 vCPUs (AMD EPYC).", "Our DFT code, RPA@r²SCAN dielectric matrix at one q-point with its ground state (80 atoms, 1 k-point, 6,181 empty bands, 100 eV screening cutoff): 18 min on 16 vCPUs (AMD EPYC).", "Our DFT code, DD-RSH-CAM single point (80 atoms, 4 k-points): 6.5 min on 32 vCPUs (AMD EPYC).", "Our DFT code, r²SCAN single point (80 atoms, 9 k-points): 12 s on 16 vCPUs (AMD EPYC).", "Our DFT code, HSE06 single point (80 atoms, 4 k-points): 5.3 min on 32 vCPUs (AMD EPYC).", "Our DFT code, r²SCAN single point with band energies (80 atoms, 16 k-points, bands at 4 k-points): 20 s on 16 vCPUs (AMD EPYC).", "Our DFT code, r²SCAN DFPT Γ-point phonons, permittivity and Born charges with their ground state (80 atoms, 16 k-points, further k-points of its own for the field's response): 9.6 min on 16 vCPUs (AMD EPYC).", "pydefect, finite-size charge corrections, 14 runs: 2 to 4 s each on 4 vCPUs (AMD EPYC), summing to 41 s.", "Its runs, timed or not, include those on the perfect crystal, and the semilocal search for the defect's structures."]}}